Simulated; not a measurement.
{"material": "amorphous Ge₂₃Sb₂₃Se₅₄", "nominal_atomic_percent": {"Ge": 23.0, "Sb": 23.0, "Se": 54.0}, "how_its_cells_were_made": "A learned potential (a NEP) cooled 6 melts of about 100 atoms (starting temperature 1200 K) at 0.7 K/ps, under 0.3 GPa, and another, PET-MAD, annealed them. VASP, in r²SCAN+rVV10 without spin, then relaxed each glass's atoms and volume at 0 K. The melts were cooled under a load, which was chosen to bring six trial glasses near their measured densities. So fast a quench leaves more disorder than a real glass has, and the composition may really crystallise or unmix.", "cells": 6, "density": {"method": "The volume that VASP's r²SCAN+rVV10 gave after the learned potential's quench.", "known_error": "It was about 4% under the measured density in 32 chalcogenide glasses and films.", "g_per_cm3": 4.94}, "thermal_conductivity": {"method": "Calculated by the harmonic theory of Allen and Feldman, in r²SCAN+rVV10 without spin, by our plane-wave PAW DFT code. That relaxed each cell's atoms again at its volume, to 0.003 eV/Å, and found its force constants by perturbation theory, at 300 eV and Γ. They were interpolated to 4×4×4 wavevectors, with the long-ranged forces of the Born charges. A mode's diffusivity sums its couplings to the others by the heat flux, and we gave that sum's delta function a Gaussian's standard deviation of 0.35 to 0.39 meV, which is four spacings of the lower half of the modes. The modes have Bose–Einstein statistics, and the structure is frozen at every temperature. Anharmonicity, the long free paths of sound waves, any electrons' heat and a film's interfaces are left out.", "known_error": "It usually reads low, and it failed its check on changes. For about 35 chalcogenide glasses and films at room temperature, it gave a median of about 0.75 of the measured value, and 0.6 to 1.15 for eight in ten. Most bulk selenides read about 0.7, as did Ge₂Sb₂Te₅, the best-measured film, while one laboratory's films and two Te-rich glasses mostly read high. It followed the changes among bulk Ge–Ga–Se glasses, but among like tellurides it did worse than assuming none. Other temperatures are unchecked, and many such glasses soften or crystallise below 600 K.", "numerical_tests": "In tests on about ten chalcogenide cells, another k-point moved the value at 300 K by up to 4%, and the recommended 500 eV by about 1% at most. Leaving out the Born charges' forces lowered it by 2 to 6%. VASP's force constants, with our own sum, gave 7% more in one cell. Twice the atoms moved GeSe₂'s by −1 ± 3%.", "at_300_k_w_per_m_k": 0.16, "its_standard_error_over_the_cells": 0.004, "by_cell_at_300_k_w_per_m_k": {"1": 0.148, "2": 0.169, "3": 0.155, "4": 0.153, "5": 0.165, "6": 0.169}, "thermal_diffusivity_at_300_k_mm2_per_s": 0.118, "by_temperature_w_per_m_k": {"100 K": 0.145, "150 K": 0.154, "200 K": 0.157, "250 K": 0.159, "300 K": 0.16, "400 K": 0.161, "500 K": 0.161, "600 K": 0.162}}, "minimum_thermal_conductivity": {"method": "Cahill and Pohl's formula, for comparison, with the speeds of sound from Voigt's averages of VASP's r²SCAN+rVV10 elastic constants. For those a learned potential proposed how the ions follow a strain.", "known_error": "It reads high. For about 35 chalcogenides, the value at 300 K was a median 1.3 times the measured one, and 1.1 to 2.1 for eight in ten. Such cells' Young's moduli average about 14% under the measured ones, so the speeds are probably a little low.", "longitudinal_and_transverse_speeds_km_per_s": [2.39, 1.3], "at_300_k_w_per_m_k": 0.29, "at_high_temperature_w_per_m_k": 0.29}, "thermodynamics": {"method": "Our harmonic sums over the same r²SCAN+rVV10 modes of our DFT code, at constant volume.", "known_error": "They weren't checked against measurements. They leave out anharmonicity, expansion, the glass transition and the configurational entropy.", "heat_capacity_j_per_g_k": {"100 K": 0.208, "150 K": 0.243, "200 K": 0.26, "250 K": 0.268, "300 K": 0.273, "400 K": 0.279, "500 K": 0.281, "600 K": 0.282}, "vibrational_entropy_at_300_k_j_per_k_and_mole_of_atoms": 42.5, "zero_point_energy_mev_per_atom": 24.5}, "vibrations": {"method": "Our sums over the same harmonic r²SCAN+rVV10 modes and Allen–Feldman diffusivities of our DFT code, with the cells pooled. A participation ratio is 1 where all atoms share a mode's energy equally.", "known_error": "They weren't checked against measurements. In four cells of various glasses, VASP's wavenumbers agreed within about 5 cm⁻¹ (root mean square). So small a cell describes the lowest band poorly, and overstates a localised mode's participation ratio.", "columns": ["per cent of the modes", "their mean diffusivity in mm²/s", "per cent of the conductivity at 300 K", "their mean participation ratio at Γ", "per cent of the infrared intensity at Γ, by the Born charges of every cell"], "by_wavenumber_per_cm": {"0 to 20": [2.1, 0.511, 9.7, 0.35, 0.5], "20 to 40": [8.4, 0.311, 22.9, 0.48, 2.0], "40 to 60": [11.3, 0.218, 21.6, 0.47, 3.3], "60 to 80": [12.0, 0.159, 16.6, 0.45, 4.7], "80 to 100": [11.2, 0.117, 11.4, 0.42, 6.0], "100 to 120": [7.7, 0.076, 5.1, 0.34, 5.4], "120 to 140": [4.7, 0.045, 1.8, 0.19, 5.9], "140 to 160": [5.3, 0.041, 1.8, 0.15, 9.3], "160 to 180": [6.4, 0.05, 2.7, 0.17, 13.3], "180 to 200": [7.7, 0.041, 2.6, 0.18, 12.2], "200 to 220": [7.8, 0.033, 2.1, 0.15, 9.7], "220 to 240": [3.8, 0.017, 0.5, 0.08, 5.8], "240 to 260": [3.6, 0.016, 0.5, 0.07, 7.8], "260 to 280": [3.9, 0.017, 0.5, 0.07, 7.6], "280 to 300": [3.2, 0.01, 0.2, 0.05, 4.8], "300 to 320": [0.9, 0.003, 0.0, 0.03, 1.6]}}, "dielectric_response": {"method": "Perturbation theory in r²SCAN+rVV10 by our DFT code, on one shifted k-point, with the ions' part from the harmonic modes at Γ. One soft mode can dominate that part in a cell, so these are medians over every cell.", "known_error": "These weren't checked against measurements, and defect levels in a quenched cell's gap can inflate them. In 99 chalcogenide cells the electronic constant was a median 6% above that of a method in VASP, and the static one 9%. In cells 1, 2, 3 and 6, the program warned that the k-points may be too few for this response.", "electronic_dielectric_constant": 10.5, "static_dielectric_constant": 22.3, "mean_born_charges_e": {"Ge": 2.21, "Sb": 2.24, "Se": -1.89}}, "run_times": ["r²SCAN+rVV10 relaxation, perturbation theory with a field and Allen–Feldman sums in our DFT code, 6 runs (96 to 104 atoms): 982 to 1,203 s each on 16 vCPUs (AMD EPYC)."]}